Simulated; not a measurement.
{"formula": "KGd(CO3)F2", "space_group": "Fddd", "property": "dielectric response", "method": {"name": "r²SCAN finite displacements for the vibrations and the Born charges, by forces and Berry phases, and HSE06 perturbation theory for the electronic permittivity, at 0 K, in its magnetic order", "program": "dft", "known_error": "In our tests of this method on magnetic insulators in which HSE06 gave a value, most of them with a U, the electronic permittivity was typically 5% from the measured one (12 crystals, whose mean errors reached 10%), and the static one typically 7% (15, many measured at room temperature, whose mean errors reached 21%)."}, "notes": ["Perturbation theory here doesn't take r²SCAN with spin, so the electronic permittivity is HSE06's, on the same structure.", "The indices and the reflectance, at normal incidence, hold well below the gap and above the vibrations, and the polarisability is by Clausius and Mossotti's relation. A single permittivity is a mean over directions, and the single index and the reflectance follow from the mean electronic permittivity. The principal indices are listed lowest first, and the birefringence is their spread.", "Tensors have x along a and y in the plane of a and b, and a Born tensor is that of the atom at its site's listed position, with a row for each direction of the field. An element's sites are numbered in the structure's order.", "The listed frequencies are harmonic, at Γ and transverse, with each degenerate set given once. Stability away from Γ wasn't calculated.", "The remaining notes are on the crystal's structure and ground state.", "The gap in r²SCAN is typically 20 to 30% too narrow, by our tests.", "r²SCAN can choose the wrong magnetic order, or give one to a crystal that really has none."], "caution": "Some of these results are doubtful; see the notes after them.", "structure": {"origin_choice": 2, "cell": {"a": 6.992, "b": 11.133, "c": 21.879}, "sites": [["K", "16g", 0.125, 0.125, 0.0428], ["Gd", "16f", 0.125, 0.4423, 0.125], ["C", "16g", 0.125, 0.125, 0.503], ["O", "16g", 0.125, 0.125, 0.5625], ["O", "32h", 0.035, 0.3755, 0.0255], ["F", "32h", 0.0605, 0.0197, 0.8909]], "relaxed_in": "r²SCAN", "starting_structure": "a measured one from the Crystallography Open Database"}, "values": {"static_permittivity": 8.06, "electronic_permittivity": 2.54, "ionic_permittivity": 5.52, "refractive_index": 1.59, "principal_refractive_indices": [1.529, 1.613, 1.636], "birefringence": 0.106, "reflectance_below_the_gap": 0.052, "electronic_polarisability_Å3_per_formula_unit": 8.61, "static_permittivity_tensor": [[8.45, 0, 0], [0, 6.9, 0], [0, 0, 8.83]], "electronic_permittivity_tensor": [[2.6, 0, 0], [0, 2.34, 0], [0, 0, 2.68]], "born_charges_e": [{"site": "K", "mean": 1.22, "tensor": [[1.29, -0.04, 0], [0.01, 1.26, 0], [0, 0, 1.12]]}, {"site": "Gd", "mean": 3.89, "tensor": [[4.06, 0, 0.49], [0, 3.66, 0], [0.24, 0, 3.95]]}, {"site": "C", "mean": 2.41, "tensor": [[3.21, 0.12, 0], [0.4, 0.45, 0], [0, 0, 3.57]]}, {"site": "O1", "mean": -1.81, "tensor": [[-0.92, -0.08, 0], [-0.07, -1.47, 0], [0, 0, -3.03]]}, {"site": "O2", "mean": -1.58, "tensor": [[-2.06, -0.13, -0.81], [-0.22, -0.78, -0.19], [-0.79, -0.17, -1.91]]}, {"site": "F", "mean": -1.27, "tensor": [[-1.76, 0.17, 0.11], [0.17, -1.17, 0.13], [0.05, 0.15, -0.89]]}], "infrared_active_frequencies_cm-1": [52, 64, 86, 94, 112, 123, 141, 153, 153, 159, 168, 169, 188, 189, 201, 219, 220, 245, 269, 283, 291, 311, 321, 325, 381, 430, 690, 693, 693, 847, 848, 1087, 1389, 1447, 1466], "permittivity_that_each_adds": [0.02, 0.03, 0.13, 0.16, 0.3, 0.01, 0.02, 0.02, 0.7, 0.48, 0.41, 0.3, 0.22, 0.48, 0.02, 0.3, 0.12, 0.57, 0.02, 0.35, 0.01, 0.05, 0.47, 0.03, 0.02, 0.0, 0.0, 0.0, 0.0, 0.02, 0.0, 0.0, 0.15, 0.11, 0.0], "other_optical_frequencies_cm-1": [12, 47, 79, 82, 94, 106, 109, 122, 122, 127, 129, 136, 153, 154, 160, 169, 177, 179, 189, 202, 203, 207, 214, 219, 221, 225, 233, 244, 264, 265, 267, 268, 292, 295, 296, 312, 319, 329, 329, 389, 425, 433, 434, 694, 694, 696, 697, 699, 860, 860, 1091, 1092, 1097, 1370, 1384, 1457, 1476, 1508], "highest_polar_longitudinal_frequency_cm-1": 1536}, "ground_state": {"method": "r²SCAN", "program": "dft", "energy_above_hull_meV_per_atom": 0, "magnetic_order": "ferromagnetic", "kind_of_order_is_decided_in_this_method": false}, "notes_on_the_results": {"notes": ["Of the 5.52 that the ions add to the mean permittivity, 0.70 comes from the vibration at 153 cm⁻¹ (kinetic energy 39% O, 27% K and 17% Gd), 0.57 from that at 245 cm⁻¹ (62% O, 15% Gd, 12% C and 10% F) and 0.48 from that at 189 cm⁻¹ (35% Gd, 27% O, 16% K and 15% F). The lowest vibration that adds 0.1 or more is at 86 cm⁻¹ (46% K, 35% Gd and 17% O), and adds 0.13. The polar vibrations' mean frequency, weighted by what each adds and taken over inverse squares, is 172 cm⁻¹. That leaves out those under 86 cm⁻¹, which together add only 0.05.", "The lowest optical vibration's kinetic energy is 52% F, 27% Gd and 11% K, and the highest one's 71% C and 29% O.", "The lowest frequency is too near zero to tell whether the crystal would distort, since for such a vibration a real one under 20 cm⁻¹ can't be told from an imaginary one.", "The structure's symmetry forbids piezoelectricity.", "For comparison, the crystal was relaxed again and calculated wholly in PBEsol. Its volume there is 1.2% smaller. Its gap on the k-mesh is then 3.03 eV. That gives a mean electronic permittivity of 2.85 and a static one of 8.98, with the lowest vibration at 13 cm⁻¹. That relaxation, and any run in PBEsol with phonons or Berry phases, count in this record's times, but not in its values.", "The remaining notes are on the crystal's structure and ground state.", "The magnetic order is undecided, since the lowest states are too close to rank with confidence.", "The gap depends on the order: in r²SCAN and on the same k-points, another state, with opposed spins and no net moment, has a gap that is 0.11 eV wider."]}, "run_times": {"this_property": ["r²SCAN finite-difference Γ-point phonons with their ground state (32 atoms, 24 k-points, spin-polarised): 7.6 min on 16 vCPUs (Intel Xeon).", "r²SCAN single point with Berry-phase polarisation, 26 runs (32 atoms, 4×4×4 k-mesh, spin-polarised): 27 s to 1.7 min each on 16 vCPUs (Intel Xeon), summing to 28 min.", "HSE06 single point (32 atoms, 9 k-points, spin-polarised): 45 s on 16 vCPUs (Intel Xeon).", "HSE06 DFPT permittivity and Born charges with their ground state (32 atoms, 9 k-points, further k-points of its own for the field's response, spin-polarised): 4.4 min on 32 vCPUs (Intel Xeon).", "PBEsol single point (32 atoms, 24 k-points, spin-polarised): 27 s on 4 vCPUs (AMD EPYC).", "PBEsol single point (32 atoms, 96 k-points, spin-polarised): 26 s on 16 vCPUs (AMD EPYC).", "PBEsol relaxation (32 atoms, 24 k-points, spin-polarised, 6 steps): 16 s on 16 vCPUs (AMD EPYC).", "PBEsol single point with band energies, 2 runs (32 atoms, 96 k-points, spin-polarised): 23 s (bands at 19 k-points) and 31 s (bands at 55 k-points) on 16 vCPUs (AMD EPYC).", "PBEsol DFPT Γ-point phonons, permittivity and Born charges with their ground state (32 atoms, 24 k-points, further k-points of its own for the field's response, spin-polarised): 2.2 min on 16 vCPUs (Intel Xeon).", "Together these used 13 vCPU-hours."]}}